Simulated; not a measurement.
{"formula": "Hg5I2", "space_group": "C2/m", "property": "relaxed structure and formation energy", "method": {"name": "r²SCAN+rVV10", "program": "our DFT code"}, "notes": ["A learned potential took the relaxation's first steps, and DFT finished it. No distortion of lower symmetry was looked for, except any that an order of spins or orbitals brings, so the crystal may be unstable against one.", "The values with spin–orbit coupling rest on a further run, with no atom moved. All the others leave it out. In our tests on six compounds, our DFT code and VASP differed by 0.01 eV per atom on average in the coupling's effect on the formation energy.", "The hull is built from a list of measured and predicted phases of these elements, in the same method. Most of those were relaxed by a learned potential and then loosely by DFT, which in a few left the potential's cell as it was.", "A label such as Hg1 counts that element's sites, in the structure's order.", "Our list of phases has no other structure of this formula, so none was compared.", "Without spin–orbit coupling, a narrow gap in r²SCAN+rVV10 of a compound of Sb, Te, Hg or Tl can be too wide as well as too narrow.", "With spin–orbit coupling a gap in r²SCAN+rVV10 is usually too narrow, so it needn't be nearer the real one than the gap without."], "caution": "Some of these results are doubtful; see the notes after them.", "structure": {"cell": {"a": 11.493, "b": 6.673, "c": 6.926, "beta": 124.67}, "sites": [["Hg", "2a", 0, 0, 0], ["Hg", "4e", 0.25, 0.25, 0], ["Hg", "4i", 0.1267, 0, 0.5396], ["I", "4i", 0.3929, 0, 0.628]], "relaxed_in": "r²SCAN+rVV10", "before_relaxation": {"source": "a calculated one from the Alexandria database", "space_group": "C2/m", "cell": {"a": 11.667, "b": 6.979, "c": 7.265, "beta": 123.33}, "sites": [["Hg", "2a", 0, 0, 0], ["Hg", "4e", 0.25, 0.25, 0], ["Hg", "4i", 0.1262, 0, 0.5375], ["I", "4i", 0.3867, 0, 0.6171]]}}, "values": {"formation_energy_eV_per_atom": -0.152, "energy_above_hull_meV_per_atom": 17, "cohesive_energy_eV_per_atom": 1.1, "band_gap_eV": 0.68, "gap_is_direct": false, "least_direct_gap_eV": 0.95, "density_g_per_cm3": 9.55, "volume_Å3_per_atom": 31.2, "magnetic_order": "none", "formation_energy_with_spin_orbit_eV_per_atom": -0.126, "band_gap_with_spin_orbit_eV": 0.52, "least_direct_gap_with_spin_orbit_eV": 0.88, "dimensions_of_bonding": 3, "is_polar": false, "nearest_neighbours_Å": {"Hg–Hg": 2.64, "Hg–I": 2.76}, "neighbours": {"Hg1": "6 Hg (2 at 3.15 and 4 at 3.32 Å)", "Hg2": "6 Hg (2 at 3.13, 2 at 3.32 and 2 at 3.34 Å)", "Hg3": "4 Hg (1 at 2.64, 2 at 3.13 and 1 at 3.15 Å) and 3 I (1 at 2.76 and 2 at 3.50 Å)", "I": "3 Hg (1 at 2.76 and 2 at 3.50 Å)"}, "lowest_mixture_of_other_formulas": [{"formula": "HgI", "space_group": "I4/mmm", "share_of_atoms": 0.571, "formation_energy_eV_per_atom": -0.295, "structure_is_from": "the Materials Project"}, {"formula": "Hg", "share_of_atoms": 0.429}], "energy_above_that_mixture_meV_per_atom": 17}, "notes_on_the_results": {"notes": ["With a gap as narrow as this crystal's, r²SCAN+rVV10 can put the wrong valley lowest, as it does in Ge.", "Through its 3 I, Hg3 shares edges with 2 Hg, and corners with 2 Hg (Hg–I–Hg 145°).", "The formation energy is relative to solid Hg and solid I₂.", "The relaxed crystal is itself among the listed phases, one from Alexandria.", "No moments survive from a start with parallel spins.", "The band gap is indirect, from a point near k = (0.73, 0, 0.06) to Γ. The least direct gap lies at a point near k = (0.64, 0, 0.06). Here k is in the reciprocal axes of the conventional cell."], "on_the_method": {"known_error": "On compounds with a large volume per atom in our tests, it missed measured formation enthalpies by 0.06 eV per atom and volumes by 1.7% on average. Its competing phases and elements may have used any of our builds. Put on one zero, their energies agreed within 0.13 meV per atom in nine of ten, but about one magnetic run in fifty ended in another state."}}, "run_times": {"relaxation_and_ground_state": ["The learned potential PET-MAD, first guess at the structure, which DFT may not use (7 atoms): 12 s on 4 vCPUs (AMD EPYC).", "Our DFT code, r²SCAN+rVV10 single point, 3 runs (7 atoms): from 9 s (60 k-points) to 17 s (6×6×6 k-mesh) on 4 vCPUs (Intel Xeon), summing to 38 s.", "Our DFT code, r²SCAN+rVV10 relaxation, 2 runs (7 atoms): 14 s (100 k-points, 10 steps) and 19 s (192 k-points, 5 steps) on 16 vCPUs (Intel Xeon).", "Our DFT code, r²SCAN+rVV10 single point with band energies (7 atoms, 5×5×5 k-mesh, bands at 150 k-points): 11 s on 16 vCPUs (Intel Xeon).", "Our DFT code, r²SCAN+rVV10 single point with band energies, 2 runs (7 atoms, 5×5×5 k-mesh): 15 s (bands at 30 k-points) and 17 s (bands at 48 k-points) on 4 vCPUs (Intel Xeon).", "Our DFT code, r²SCAN+rVV10+SOC single point with band energies, 2 runs (7 atoms, 60 k-points): 11 s (with a search for the band edges over many further k-points) and 19 s (bands at 13 k-points) on 16 vCPUs.", "Together these used 25 vCPU-minutes."]}}